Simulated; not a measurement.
{"formula": "Ba2GaN", "space_group": "Pnma", "property": "relaxed structure and formation energy", "method": {"name": "r²SCAN+rVV10", "program": "dft"}, "notes": ["A learned potential took the relaxation's first steps, and DFT finished it. No distortion of lower symmetry was looked for, except any that an order of spins or orbitals brings, so the crystal may be unstable against one.", "The hull is built from a list of measured and predicted phases of these elements, in the same method. Most of those were relaxed by a learned potential and then loosely by DFT, which in a few left the potential's cell as it was.", "The states at the Fermi level are averaged over about 0.1 eV.", "A label such as Ba1 counts that element's sites, in the structure's order.", "The formation energy is relative to bcc Ba, α-Ga and N₂ molecules.", "Our list of phases has no other structure of this formula, so none was compared."], "structure": {"cell": {"a": 7.659, "b": 5.71, "c": 10.379}, "sites": [["Ba", "4c", 0.036, 0.25, 0.2096], ["Ba", "4c", 0.1553, 0.25, 0.5731], ["Ga", "4c", 0.2181, 0.25, 0.91], ["N", "4c", 0.3416, 0.25, 0.0682]], "relaxed_in": "r²SCAN+rVV10", "before_relaxation": {"source": "a calculated one from the Alexandria database", "space_group": "Pnma", "cell": {"a": 7.88, "b": 5.806, "c": 10.462}, "sites": [["Ba", "4c", 0.0338, 0.25, 0.2061], ["Ba", "4c", 0.1527, 0.25, 0.573], ["Ga", "4c", 0.2256, 0.25, 0.9082], ["N", "4c", 0.341, 0.25, 0.0691]]}}, "values": {"formation_energy_eV_per_atom": -0.642, "energy_above_hull_meV_per_atom": 22, "cohesive_energy_eV_per_atom": 3.71, "band_gap_eV": 0.0, "states_at_fermi_level_per_eV_per_atom": 0.37, "unenhanced_sommerfeld_coefficient_mJ_per_K2_per_mol_of_atoms": 0.88, "density_g_per_cm3": 5.24, "volume_Å3_per_atom": 28.37, "magnetic_order": "none", "dimensions_of_bonding": 3, "is_polar": false, "nearest_neighbours_Å": {"Ga–N": 1.89, "Ba–N": 2.75}, "neighbours": {"Ba1": "2 N at 2.75 and 2.76 Å (155° apart) and 1 Ga at 3.41 Å", "Ba2": "3 N (1 at 2.81 and 2 at 2.86 Å) and 4 Ga (1 at 3.35, 2 at 3.46 and 1 at 3.53 Å)", "Ga": "1 N at 1.89 Å and 5 Ba at 3.35 to 3.53 Å", "N": "1 Ga at 1.89 Å and 5 Ba at 2.75 to 2.86 Å [NGaBa₅ octahedron]"}, "shortest_distances_of_other_pairs_Å": {"Ba–Ba": 3.88}, "lowest_mixture_of_other_formulas": [{"formula": "Ba6Ga5N", "space_group": "R-3c", "share_of_atoms": 0.477, "formation_energy_eV_per_atom": -0.597, "structure_is_from": "the Materials Project"}, {"formula": "Ba12N7", "space_group": "P2/m", "share_of_atoms": 0.292, "formation_energy_eV_per_atom": -0.672, "structure_is_from": "our own calculations"}, {"formula": "Ba3Ga2N4", "space_group": "Pnna", "share_of_atoms": 0.231, "formation_energy_eV_per_atom": -0.792, "structure_is_from": "the Materials Project"}], "energy_above_that_mixture_meV_per_atom": 22}, "notes_on_the_results": {"notes": ["Through its 2 N, Ba1 shares corners with 8 Ba (Ba–N–Ba 89 to 179°). Through its 3 N, Ba2 shares edges with 2 Ba, and corners with 8 Ba (Ba–N–Ba 89 to 179°). That count leaves out Ga.", "The relaxed crystal is itself among the listed phases, one from Alexandria.", "No moments survive from a start with parallel spins."], "on_the_method": {"known_error": "On compounds with a large volume per atom in our tests, it missed measured formation enthalpies by 0.06 eV per atom and volumes by 1.7% on average. Its competing phases and elements may have used any of our builds. Put on one zero, their energies agreed within 0.13 meV per atom in nine of ten, but about one magnetic run in fifty ended in another state."}}, "run_times": {"relaxation_and_ground_state": ["The learned potential PET-MAD, first guess at the structure, which DFT may not use (16 atoms): 16 s on 4 vCPUs (AMD EPYC).", "r²SCAN+rVV10 single point (16 atoms, 24 k-points, spin-polarised): 39 s on 16 vCPUs (Intel Xeon).", "r²SCAN+rVV10 single point, 3 runs (16 atoms): from 18 s (72 k-points, light settings) to 70 s (210 k-points) on 4 vCPUs (Intel Xeon), summing to 2.2 min.", "r²SCAN+rVV10 relaxation (16 atoms, 90 k-points, 5 steps): 4 s on one H100 GPU.", "r²SCAN+rVV10 single point with band energies (16 atoms, 96 k-points, bands at 120 k-points): 69 s on 4 vCPUs (Intel Xeon 6975P-C).", "Together these used 25 vCPU-minutes and 4 s of an H100."]}}